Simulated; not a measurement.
{"formula": "NiRh4Cu", "space_group": "P4/mmm", "property": "magnetic ordering temperature, exchange couplings and magnons", "method": {"name": "r²SCAN linear response, with a classical Monte Carlo", "program": "The DFT code and UppASD 6.0.2"}, "notes": ["The spins are turned slightly, with all the electrons free to relax, and the energy is mapped on E = −Σ J e·e over pairs of unit vectors, so a positive J favours parallel spins.", "The Curie–Weiss temperature is much rougher than an ordering temperature, and can have the wrong sign where couplings compete.", "A coupling's neighbours are the number of such pairs that an atom of its first site has, on average.", "An element's sites are numbered as they come in the structure.", "The remaining notes are on the crystal's structure and ground state.", "r²SCAN can give a metal moments that are too large, or that the real one lacks, and can choose the wrong order."], "caution": "Some of these results are doubtful; see the notes after them.", "values": {"curie_temperature_K": 365, "mean_field_temperature_K": 555, "curie_weiss_temperature_K": 486, "model_keeps_the_order": true, "magnon_bandwidth_meV": 619, "spin_wave_stiffness_meV_Å2": 322, "exchange_stiffness_pJ_per_m": 4.7, "mean_spins_with_what_they_induce_μB": {"Ni": 0.89, "Rh1": 0.42, "Rh2": 0.56}, "chief_couplings": [{"pair": "Ni–Rh2", "distance_Å": 2.6, "neighbours": 8, "J_meV": 12.9}, {"pair": "Ni–Rh2", "distance_Å": 4.58, "neighbours": 16, "J_meV": 1.3}, {"pair": "Rh1–Rh2", "distance_Å": 2.65, "neighbours": 4, "J_meV": 6.6}, {"pair": "Ni–Ni", "distance_Å": 2.67, "neighbours": 4, "J_meV": 18.7}, {"pair": "Rh1–Rh1", "distance_Å": 2.67, "neighbours": 4, "J_meV": 5.4}, {"pair": "Rh1–Rh1", "distance_Å": 4.52, "neighbours": 4, "J_meV": 1.0}, {"pair": "Rh2–Rh2", "distance_Å": 2.67, "neighbours": 4, "J_meV": 8.6}, {"pair": "Rh2–Rh2", "distance_Å": 3.57, "neighbours": 1, "J_meV": -0.8}, {"pair": "Ni–Rh1", "distance_Å": 5.25, "neighbours": 8, "J_meV": -3.1}]}, "structure": {"cell": {"a": 2.671, "c": 10.937}, "sites": [["Ni", "1a", 0, 0, 0], ["Rh", "2g", 0, 0, 0.3335], ["Rh", "2h", 0.5, 0.5, 0.1631], ["Cu", "1d", 0.5, 0.5, 0.5]], "relaxed_in": "r²SCAN", "starting_structure": "a calculated one from the Alexandria database"}, "ground_state": {"method": "r²SCAN", "program": "dft", "energy_above_hull_meV_per_atom": 64, "magnetic_order": "ferromagnetic", "kind_of_order_is_decided_in_this_method": false}, "notes_on_the_results": {"notes": ["In this calculation it is a metal.", "All of one atom's couplings add up to: Ni +192, Rh1 +44.0, Rh2 +107 meV. The model fades them out between 12 and 24 Å, and each sum is of the faded ones, though the chief couplings are given whole.", "In the model this order is stable against every small turn, so no spiral, canting or other order lies lower.", "Near its ordering temperature its more weakly coupled spins have lost most of their order, which loosens the ties among the rest. So that temperature is from a second Monte Carlo, on a larger sample that is shaped for the stiffness left there. It is only an estimate, and may be the temperature at which the order spreads across one of that sample's layers. Moments this small change their size as they turn, which the model leaves out, so the temperatures may be wrong by a factor of two or more. Couplings that oppose this order cancel 33% of those that favour it. The Monte Carlo's figure is sensitive to errors in that share.", "The magnons are from linear spin-wave theory without anisotropy. Their stiffness is the geometric mean of three principal values that run from 190 to 420 meV Å². The higher magnons would be broadened by the electrons' spin flips. The model holds these small moments at a fixed size, so its magnons may be far off.", "The response is on a k-mesh of 1,350 points, with a smearing of 0.1 eV.", "A metal's distant couplings converge slowly. In our test on 142 metals of up to 16 atoms, by the force theorem, a k-mesh 1.5 times as fine, with the couplings faded out by 36 Å, changed the mean-field temperature by a median 1%. It changed those stiffnesses and magnon speeds that we would give as values by a median 3%, and one in ten by over 14%, and it reversed the order's stability against small turns in 9 of the metals.", "The remaining notes are on the crystal's structure and ground state.", "The magnetic order is undecided, since the lowest states are too close to rank with confidence."]}, "run_times": {"this_property": ["r²SCAN single point (6 atoms, 196 k-points, spin-polarised, light settings): 8 s on 4 vCPUs (Intel Xeon).", "r²SCAN single point with exchange couplings (6 atoms, 1,350 k-points, spin-polarised): 16 min on 8 vCPUs (Intel Xeon).", "UppASD, classical Heisenberg Monte Carlo temperature scan with the model's ground state and spin waves (5 spins and 9,266 couplings per cell, supercells of some thousands of spins): 21 min on 4 vCPUs (Intel Xeon).", "UppASD, classical Heisenberg Monte Carlo temperature scan on a larger sample (a supercell of some tens of thousands of spins): 41 min on 16 vCPUs (Intel Xeon).", "Together these used 14 vCPU-hours."]}}